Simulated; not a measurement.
{"formula": "La4RuRh", "space_group": "C2/c", "property": "relaxed structure and formation energy", "method": {"name": "r²SCAN", "program": "dft", "known_error": "On alloys and other crystals with few anions or none in our tests, it missed measured formation enthalpies by 0.05 eV per atom and volumes by 1.5% on average. Its competing phases and elements may have used any of our builds. Put on one zero, their energies agreed within 0.13 meV per atom in nine of ten, but about one magnetic run in fifty ended in another state."}, "notes": ["The hull is built from a list of measured and predicted phases of these elements, in the same method. Most of those were relaxed by a learned potential and then loosely by DFT, which in a few left the potential's cell as it was.", "In our tests the cohesive energies of 22 transition metals missed by 0.4 eV per atom on average, and a compound carries its elements' errors in proportion.", "The states at the Fermi level are averaged over about 0.1 eV.", "A label such as La1 counts that element's sites, in the structure's order.", "The formation energy is relative to double hcp La, hcp Ru and fcc Rh."], "structure": {"cell": {"a": 8.54, "b": 15.541, "c": 7.056, "beta": 127.18}, "sites": [["La", "8f", 0.2362, 0.1973, 0.2386], ["La", "8f", 0.2511, 0.0512, 0.7466], ["Ru", "4e", 0, 0.0948, 0.25], ["Rh", "4e", 0, 0.5858, 0.25]], "relaxed_in": "r²SCAN", "before_relaxation": {"source": "a calculated one from the Alexandria database", "space_group": "C2/c", "cell": {"a": 8.538, "b": 15.522, "c": 7.086, "beta": 126.97}, "sites": [["La", "8f", 0.2381, 0.1985, 0.2405], ["La", "8f", 0.2494, 0.0511, 0.7463], ["Ru", "4e", 0, 0.0918, 0.25], ["Rh", "4e", 0, 0.586, 0.25]]}}, "values": {"formation_energy_eV_per_atom": -0.443, "energy_above_hull_meV_per_atom": 24, "cohesive_energy_eV_per_atom": 5.02, "band_gap_eV": 0.0, "states_at_fermi_level_per_eV_per_atom": 0.85, "unenhanced_sommerfeld_coefficient_mJ_per_K2_per_mol_of_atoms": 2.0, "density_g_per_cm3": 6.76, "volume_Å3_per_atom": 31.09, "magnetic_order": "none", "dimensions_of_bonding": 3, "is_polar": false, "nearest_neighbours_Å": {"La–Ru": 2.61, "La–Rh": 2.8}, "neighbours": {"La1": "1 Ru at 2.61 Å, 1 Rh at 2.80 Å (Ru–La–Rh 104°) and 6 La at 3.86 to 3.91 Å", "La2": "2 Ru at 2.87 and 3.13 Å, 2 Rh at 2.88 and 3.00 Å and 6 La at 3.86 to 3.91 Å", "Ru": "6 La (2 at 2.61, 2 at 2.87 and 2 at 3.13 Å) [octahedron, uneven bonds, angles 80 to 105°]", "Rh": "6 La (2 at 2.80, 2 at 2.88 and 2 at 3.00 Å) [octahedron, angles 82 to 104°]"}, "lowest_mixture_of_other_formulas": [{"formula": "La2Ru", "space_group": "Pnma", "share_of_atoms": 0.5, "formation_energy_eV_per_atom": -0.319, "structure_is_from": "OQMD"}, {"formula": "La7Rh3", "space_group": "P6_3mc", "share_of_atoms": 0.278, "formation_energy_eV_per_atom": -0.572, "structure_is_from": "the Materials Project"}, {"formula": "La5Rh3", "space_group": "P-1", "share_of_atoms": 0.222, "formation_energy_eV_per_atom": -0.67, "structure_is_from": "Alexandria"}], "energy_above_that_mixture_meV_per_atom": 24}, "notes_on_the_results": {"notes": ["DFT reaches this structure both by itself and after a learned potential has taken the relaxation's first steps. No distortion of lower symmetry was looked for, except any that an order of spins or orbitals brings, so the crystal may be unstable against one.", "Another structure of this formula, one from Alexandria in space group P2_1/c, lies 5 meV per atom below the crystal, which counts as a tie, and its volume is about 4% larger.", "No lower state came from starting with parallel or opposed spins."]}, "run_times": {"relaxation_and_ground_state": ["The learned potential PET-MAD, first guess at the structure, which DFT may not use (12 atoms): 11 s on 4 vCPUs (AMD EPYC).", "r²SCAN single point, 3 runs (12 atoms): from 16 s (90 k-points, light settings) to 59 s (36 k-points, spin-polarised) on 4 vCPUs (Intel Xeon), summing to 2.2 min.", "r²SCAN single point, 18 runs (12 atoms): from 14 s to 79 s (both of those: 90 k-points, spin-polarised, light settings) on 16 vCPUs (Intel Xeon), summing to 8.9 min.", "r²SCAN relaxation, 3 runs (12 atoms): from 11 s (120 k-points, 2 steps) to 3.6 min (120 k-points, spin-polarised, 9 steps) on 16 vCPUs, summing to 4.0 min.", "r²SCAN single point with band energies (12 atoms, 128 k-points, bands at 173 k-points): 46 s on 16 vCPUs (Intel Xeon).", "Together these used 3.8 vCPU-hours."]}}